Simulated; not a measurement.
{"formula": "In2Si2O7", "space_group": "Fd-3m", "property": "large polarons", "method": {"name": "r²SCAN, by Fröhlich's model and Feynman's solution of it, from the band masses, the Born charges and the vibrations at Γ", "program": "dft", "known_error": "In our tests on six simple semiconductors and halides, the electrons' coupling lay within 20% of the value that follows from measurements in five (listed by Devreese, arXiv:cond-mat/0004497) and was half of it in CuCl (whose measured phonon we took from memory), and holes, edges of d or f bands and compounds of Pb, Bi or Po weren't tested."}, "notes": ["Spin–orbit coupling is left out. Where an edge is made of the levels of In, other than s levels, it can change that carrier's mass severalfold, and the other values change with the mass.", "Masses are in electron masses, at the polar phonons' energy from each band edge, and α is the Fröhlich coupling. The model leaves out short-range forces, which can trap a carrier whatever its α.", "The remaining notes are on the crystal's structure and ground state.", "A real form can lie above another if it is made at high pressure or temperature. DFT can also misrank two forms, as r²SCAN puts rutile above anatase, and hcp Co above bcc.", "The gap in r²SCAN is typically 20 to 30% too narrow, by our tests."], "caution": "The crystal's structure or ground state is in some doubt; see the notes after the results.", "structure": {"origin_choice": 2, "cell": {"a": 9.432}, "sites": [["In", "16c", 0, 0, 0], ["Si", "16d", 0.5, 0.5, 0.5], ["O", "8a", 0.125, 0.125, 0.125], ["O", "48f", 0.4289, 0.125, 0.125]], "relaxed_in": "r²SCAN", "starting_structure": "a measured one from the Crystallography Open Database"}, "values": {"electron_frohlich_coupling": 1.61, "electron_polaron_binding_meV": 119, "electron_polaron_mass_m_e": 0.43, "hole_frohlich_coupling": 5.0, "hole_polaron_binding_meV": 391, "hole_polaron_mass_m_e": null, "mean_longitudinal_polar_phonon_meV": 73}, "ground_state": {"method": "r²SCAN", "program": "dft", "energy_above_hull_meV_per_atom": 113, "magnetic_order": "none"}, "notes_on_the_results": {"notes": ["ε∞ is 3.89 and ε₀ is 18.2, and 1/ε∞ − 1/ε₀, as a mean over directions, is 0.202. The longitudinal polar modes that screen most lie between 25 and 103 meV. One mean stands for them only roughly.", "Electrons, at Γ: the conductivity mass is 0.32, and α uses ⟨√m⟩² = 0.31. Summed over the polar modes, α is 1.61, and with a mean phonon of 73 meV the length √(ħ/2mω) is 13.0 Å. The polaron is bound by 119 meV, and its mass is 0.43.", "Holes, at X: the conductivity mass is 3.5, and α uses ⟨√m⟩² = 3.0, over 2 bands. Summed over the polar modes, α is 5.00, and with a mean phonon of 73 meV the length √(ħ/2mω) is 4.2 Å. The polaron is bound by 391 meV, and its mass is 18. With the band's anisotropy, the coupling adds to the polaron's mass, to first order, as α = 6.32 would in a round band. The bands' mixing, which is left out, would make the polaron heavier. By direction and band, the masses run from about 1.1 to 13 or more, so one mass stands for them only roughly. The polaron's mass counts as no value, since at so strong a coupling it rises steeply with any error in α, and the carrier may trap itself. Many carriers would lie further from the edge than the band was followed, so the conductivity mass and the polaron's mass are rough.", "Each band within 0.12 eV of an edge is calculated out to 0.4 Å⁻¹ from it, and interpolated smoothly between the calculated directions. The conductivity mass is from the carriers' mean squared speed in those bands, by Boltzmann's weights. Their kT is set to two fifths of the phonons' energy, so that a parabolic band's current would be carried at that energy.", "For the coupling and the range of masses, a band is taken as a parabola in each direction, which understates α and the polaron's mass where it flattens further out. Where it doesn't reach the phonons' energy, the parabola is fitted where it comes nearest to that, and is rough. In the coupling, a split-off band counts by its Boltzmann factor at 300 K, or is left out if it's over 0.04 eV away and flat in some direction. A polaron's mass is the conductivity mass times the factor that Feynman's whole solution gives for the ellipsoid that best fits its band.", "The remaining notes are on the crystal's structure and ground state.", "The crystal lies 113 meV per atom above another structure of this formula, a measured one (COD 8101227) in space group C2/m."]}, "run_times": {"this_property": ["r²SCAN DFPT Γ-point phonons, permittivity and Born charges with their ground state (22 atoms, 4×4×4 k-mesh, 4×4×4 k-mesh for the field's response in a reduced basis): 2.3 min on 16 vCPUs (AMD EPYC).", "r²SCAN single point with band energies, 2 runs (22 atoms, 4×4×4 k-mesh): 3 s (bands at 49 k-points) and 4 s (bands at 56 k-points) on 16 vCPUs (AMD EPYC).", "Together these used 38 vCPU-minutes."]}}